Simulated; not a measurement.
{"material": "amorphous Al₀.₈La₀.₂O₁.₂₉N₀.₁₄ on GaN", "family": "amorphous insulators on GaN and silicon carbide", "design": {"channel": "GaN", "host": "Al", "guest": "La", "share": 0.2, "nitrogen": 0.1}, "what": "one periodic stack of amorphous Al₀.₈La₀.₂O₁.₂₉N₀.₁₄ and GaN(0001), with two interfaces", "formula": "Al40Ga120La10H18N128O72", "method": "Quenched from the melt with the learned potential PET-MAD, and partly relaxed in r²SCAN with the channel's inner planes held. The barriers use this stack's line-up, HSE06 edges for the channel, and dielectric-dependent PBE0 edges for the vibrating glass. The channel is two mirrored halves, whose backs are capped with hydrogen and face each other across a gap.", "check_against_measurements": {"summary": "Barriers for holes were compared with 18 photoemission values from three groups, mostly of simple oxides on GaN. A change of insulator within one group's values was 0.63 eV off, against 1.03 eV for predicting no change, but among the metal oxides alone it was hardly better than predicting no change. Barriers for electrons failed the same check (1.6 eV off, no better than no change), and oxynitrides, the interface's own dipole and the other properties are unchecked.", "properties": {"barrier for holes": {"bar": "missed, with an error in a change of 0.63 eV, where 0.5 was allowed and predicting no change gives 1.03", "least_change_taken_as_resolved": "0.65 eV"}}, "failed": {"barrier for electrons": "an error in a change of 1.63 eV, against a bar of 0.50 and 1.60 for predicting no change"}}, "known_limit": "Against 12 measured cases on GaN and SiC, ten of this method's conduction edges were within about 0.8 eV, as often high as low. MgO's was about 3 eV too low, and that of an oxide of Al and Ti 1.5 eV too high. So a change in the barrier for electrons between insulators was no better than predicting none.", "caveats": ["By our own rule, a cell is partly crystallised if its cations' strongest Bragg peak is over half a perfect crystal's. Glassy ones have 0.15 to 0.4 of it, and some lie between.", "The hybrid's gaps of these glasses can miss those of real films by about 2 eV either way. Silica's is 9.9 eV against a measured 8.9 (Afanas'ev and Stesmans, 2000), and MgO's barriers on GaN are 2.3 eV for holes and 0.1 for electrons, against a measured 1.2 and 2.8 (Supardan and colleagues, 2019)."], "against_photoemission": "This very pair wasn't compared. In the check's Al₂O₃ on GaN, the insulator's conduction edge over the channel's valence edge is 0.13 eV above the median of 3 series of measurements (whose values span 0.8 eV), and the barrier for holes is within 0.1 eV of the median of 2 series of measurements (whose values span 0.8 eV). Nitrogen moves the valence edge, and this design may miss by another amount.", "quench_ps": 13.8, "partly_crystallised": false, "strongest_bragg_peak_of_the_cations": 0.201, "barriers_ev": {"electrons": 2.45, "holes": 0.435}, "r2scan_gap_at_one_k_point_ev": 1.593, "largest_force_left_ev_angstrom": 0.112, "structure_from_learned_potential": {"lattice_angstrom": [[9.567, 5.524, 0.0], [-9.567, 5.524, 0.0], [0.0, 0.0, 46.205]], "sites_fractional": [["Ga", 0.995, 0.4945, 0.6072], ["Ga", 0.1633, 0.8274, 0.604], ["Ga", 0.9926, 0.9954, 0.6081], ["Ga", 0.1725, 0.3319, 0.6081], ["Ga", 0.3277, 0.6608, 0.6057], ["Ga", 0.3252, 0.1612, 0.6055], ["Ga", 0.5007, 0.5003, 0.6073], ["Ga", 0.6631, 0.8257, 0.6041], ["Ga", 0.497, 0.9961, 0.6046], ["Ga", 0.6669, 0.3245, 0.6115], ["Ga", 0.8319, 0.6643, 0.6091], ["Ga", 0.8325, 0.16, 0.6049], ["N", 0.1617, 0.6602, 0.5921], ["N", 0.3307, 0.9966, 0.5922], ["N", 0.1594, 0.1616, 0.5931], ["N", 0.3338, 0.4981, 0.5925], ["N", 0.4945, 0.8283, 0.5931], ["N", 0.5, 0.3286, 0.5963], ["N", 0.6674, 0.6608, 0.5921], ["N", 0.83, 0.9944, 0.5914], ["N", 0.6651, 0.1637, 0.5931], ["N", 0.8266, 0.4932, 0.5949], ["N", 0.9976, 0.8308, 0.594], ["N", 0.0021, 0.3301, 0.5948], ["Ga", 0.166, 0.6654, 0.5502], ["Ga", 0.333, 0.9998, 0.5501], ["Ga", 0.1648, 0.166, 0.5509], ["Ga", 0.3335, 0.4995, 0.5507], ["Ga", 0.4993, 0.8324, 0.5504], ["Ga", 0.5013, 0.3334, 0.5521], ["Ga", 0.6672, 0.6655, 0.5506], ["Ga", 0.8336, 0.9994, 0.5501], ["Ga", 0.6668, 0.1675, 0.5508], ["Ga", 0.8318, 0.4991, 0.552], ["Ga", 0.9986, 0.833, 0.5512], ["Ga", 0.0012, 0.3335, 0.5514], ["N", 0.0, 0.5, 0.5372], ["N", 0.1667, 0.8333, 0.5372], ["N", 0.0, 0.0, 0.5372], ["N", 0.1667, 0.3333, 0.5372], ["N", 0.3333, 0.6667, 0.5372], ["N", 0.3333, 0.1667, 0.5372], ["N", 0.5, 0.5, 0.5372], ["N", 0.6667, 0.8333, 0.5372], ["N", 0.5, 0.0, 0.5372], ["N", 0.6667, 0.3333, 0.5372], ["N", 0.8333, 0.6667, 0.5372], ["N", 0.8333, 0.1667, 0.5372], ["Ga", 0.0, 0.5, 0.4948], ["Ga", 0.1667, 0.8333, 0.4948], ["Ga", 0.0, 0.0, 0.4948], ["Ga", 0.1667, 0.3333, 0.4948], ["Ga", 0.3333, 0.6667, 0.4948], ["Ga", 0.3333, 0.1667, 0.4948], ["Ga", 0.5, 0.5, 0.4948], ["Ga", 0.6667, 0.8333, 0.4948], ["Ga", 0.5, 0.0, 0.4948], ["Ga", 0.6667, 0.3333, 0.4948], ["Ga", 0.8333, 0.6667, 0.4948], ["Ga", 0.8333, 0.1667, 0.4948], ["N", 0.1667, 0.6667, 0.481], ["N", 0.3333, 1.0, 0.481], ["N", 0.1667, 0.1667, 0.481], ["N", 0.3333, 0.5, 0.481], ["N", 0.5, 0.8333, 0.481], ["N", 0.5, 0.3333, 0.481], ["N", 0.6667, 0.6667, 0.481], ["N", 0.8333, 1.0, 0.481], ["N", 0.6667, 0.1667, 0.481], ["N", 0.8333, 0.5, 0.481], ["N", 0.0, 0.8333, 0.481], ["N", 1.0, 0.3333, 0.481], ["Ga", 0.1667, 0.6667, 0.4386], ["Ga", 0.3333, 1.0, 0.4386], ["Ga", 0.1667, 0.1667, 0.4386], ["Ga", 0.3333, 0.5, 0.4386], ["Ga", 0.5, 0.8333, 0.4386], ["Ga", 0.5, 0.3333, 0.4386], ["Ga", 0.6667, 0.6667, 0.4386], ["Ga", 0.8333, 1.0, 0.4386], ["Ga", 0.6667, 0.1667, 0.4386], ["Ga", 0.8333, 0.5, 0.4386], ["Ga", 0.0, 0.8333, 0.4386], ["Ga", 1.0, 0.3333, 0.4386], ["N", 0.0, 0.5, 0.4248], ["N", 0.1667, 0.8333, 0.4248], ["N", 0.0, 0.0, 0.4248], ["N", 0.1667, 0.3333, 0.4248], ["N", 0.3333, 0.6667, 0.4248], ["N", 0.3333, 0.1667, 0.4248], ["N", 0.5, 0.5, 0.4248], ["N", 0.6667, 0.8333, 0.4248], ["N", 0.5, 0.0, 0.4248], ["N", 0.6667, 0.3333, 0.4248], ["N", 0.8333, 0.6667, 0.4248], ["N", 0.8333, 0.1667, 0.4248], ["Ga", 0.0, 0.5, 0.3824], ["Ga", 0.1667, 0.8333, 0.3824], ["Ga", 0.0, 0.0, 0.3824], ["Ga", 0.1667, 0.3333, 0.3824], ["Ga", 0.3333, 0.6667, 0.3824], ["Ga", 0.3333, 0.1667, 0.3824], ["Ga", 0.5, 0.5, 0.3824], ["Ga", 0.6667, 0.8333, 0.3824], ["Ga", 0.5, 0.0, 0.3824], ["Ga", 0.6667, 0.3333, 0.3824], ["Ga", 0.8333, 0.6667, 0.3824], ["Ga", 0.8333, 0.1667, 0.3824], ["N", 0.1667, 0.6667, 0.3685], ["N", 0.3333, 1.0, 0.3685], ["N", 0.1667, 0.1667, 0.3685], ["N", 0.3333, 0.5, 0.3685], ["N", 0.5, 0.8333, 0.3685], ["N", 0.5, 0.3333, 0.3685], ["N", 0.6667, 0.6667, 0.3685], ["N", 0.8333, 1.0, 0.3685], ["N", 0.6667, 0.1667, 0.3685], ["N", 0.8333, 0.5, 0.3685], ["N", 0.0, 0.8333, 0.3685], ["N", 1.0, 0.3333, 0.3685], ["H", 0.3333, 1.0, 0.3465], ["H", 0.1667, 0.1667, 0.3465], ["H", 0.3333, 0.5, 0.3465], ["H", 0.5, 0.8333, 0.3465], ["H", 0.6667, 0.6667, 0.3465], ["H", 0.6667, 0.1667, 0.3465], ["H", 0.8333, 0.5, 0.3465], ["H", 0.0, 0.8333, 0.3465], ["H", 1.0, 0.3333, 0.3465], ["Ga", 0.0045, 0.5069, 0.0021], ["Ga", 0.1772, 0.8377, 0.0014], ["Ga", 0.9971, 0.0031, 0.9986], ["Ga", 0.1691, 0.337, 0.0015], ["Ga", 0.3385, 0.6667, 0.0008], ["Ga", 0.331, 0.1648, 0.999], ["Ga", 0.501, 0.5034, 0.9998], ["Ga", 0.6701, 0.8432, 0.9986], ["Ga", 0.5088, 0.0082, 0.0015], ["Ga", 0.6679, 0.3391, 0.0027], ["Ga", 0.8344, 0.6726, 0.0004], ["Ga", 0.8375, 0.1761, 0.0016], ["N", 0.1723, 0.6703, 0.0148], ["N", 0.3392, 0.0053, 0.0145], ["N", 0.1669, 0.1678, 0.0129], ["N", 0.3353, 0.5012, 0.0151], ["N", 0.5007, 0.837, 0.0135], ["N", 0.4967, 0.3317, 0.0138], ["N", 0.669, 0.6743, 0.0137], ["N", 0.8368, 0.0078, 0.0149], ["N", 0.6713, 0.1741, 0.0154], ["N", 0.8368, 0.507, 0.0142], ["N", 0.0064, 0.8376, 0.0122], ["N", 0.0048, 0.3404, 0.0151], ["Ga", 0.1679, 0.6672, 0.0568], ["Ga", 0.3344, 0.0012, 0.0565], ["Ga", 0.1666, 0.1663, 0.0558], ["Ga", 0.3339, 0.5001, 0.0567], ["Ga", 0.5005, 0.8336, 0.0561], ["Ga", 0.4986, 0.3328, 0.0562], ["Ga", 0.6667, 0.668, 0.0559], ["Ga", 0.8337, 0.0005, 0.0563], ["Ga", 0.6675, 0.1673, 0.0571], ["Ga", 0.834, 0.5013, 0.0567], ["Ga", 0.0008, 0.8342, 0.0557], ["Ga", 0.0006, 0.3338, 0.0569], ["N", 0.0, 0.5, 0.0701], ["N", 0.1667, 0.8333, 0.0701], ["N", 0.0, 0.0, 0.0701], ["N", 0.1667, 0.3333, 0.0701], ["N", 0.3333, 0.6667, 0.0701], ["N", 0.3333, 0.1667, 0.0701], ["N", 0.5, 0.5, 0.0701], ["N", 0.6667, 0.8333, 0.0701], ["N", 0.5, 0.0, 0.0701], ["N", 0.6667, 0.3333, 0.0701], ["N", 0.8333, 0.6667, 0.0701], ["N", 0.8333, 0.1667, 0.0701], ["Ga", 0.0, 0.5, 0.1124], ["Ga", 0.1667, 0.8333, 0.1124], ["Ga", 0.0, 0.0, 0.1124], ["Ga", 0.1667, 0.3333, 0.1124], ["Ga", 0.3333, 0.6667, 0.1124], ["Ga", 0.3333, 0.1667, 0.1124], ["Ga", 0.5, 0.5, 0.1124], ["Ga", 0.6667, 0.8333, 0.1124], ["Ga", 0.5, 0.0, 0.1124], ["Ga", 0.6667, 0.3333, 0.1124], ["Ga", 0.8333, 0.6667, 0.1124], ["Ga", 0.8333, 0.1667, 0.1124], ["N", 0.1667, 0.6667, 0.1263], ["N", 0.3333, 1.0, 0.1263], ["N", 0.1667, 0.1667, 0.1263], ["N", 0.3333, 0.5, 0.1263], ["N", 0.5, 0.8333, 0.1263], ["N", 0.5, 0.3333, 0.1263], ["N", 0.6667, 0.6667, 0.1263], ["N", 0.8333, 1.0, 0.1263], ["N", 0.6667, 0.1667, 0.1263], ["N", 0.8333, 0.5, 0.1263], ["N", 0.0, 0.8333, 0.1263], ["N", 1.0, 0.3333, 0.1263], ["Ga", 0.1667, 0.6667, 0.1686], ["Ga", 0.3333, 1.0, 0.1686], ["Ga", 0.1667, 0.1667, 0.1686], ["Ga", 0.3333, 0.5, 0.1686], ["Ga", 0.5, 0.8333, 0.1686], ["Ga", 0.5, 0.3333, 0.1686], ["Ga", 0.6667, 0.6667, 0.1686], ["Ga", 0.8333, 1.0, 0.1686], ["Ga", 0.6667, 0.1667, 0.1686], ["Ga", 0.8333, 0.5, 0.1686], ["Ga", 0.0, 0.8333, 0.1686], ["Ga", 1.0, 0.3333, 0.1686], ["N", 0.0, 0.5, 0.1825], ["N", 0.1667, 0.8333, 0.1825], ["N", 0.0, 0.0, 0.1825], ["N", 0.1667, 0.3333, 0.1825], ["N", 0.3333, 0.6667, 0.1825], ["N", 0.3333, 0.1667, 0.1825], ["N", 0.5, 0.5, 0.1825], ["N", 0.6667, 0.8333, 0.1825], ["N", 0.5, 0.0, 0.1825], ["N", 0.6667, 0.3333, 0.1825], ["N", 0.8333, 0.6667, 0.1825], ["N", 0.8333, 0.1667, 0.1825], ["Ga", 0.0, 0.5, 0.2248], ["Ga", 0.1667, 0.8333, 0.2248], ["Ga", 0.0, 0.0, 0.2248], ["Ga", 0.1667, 0.3333, 0.2248], ["Ga", 0.3333, 0.6667, 0.2248], ["Ga", 0.3333, 0.1667, 0.2248], ["Ga", 0.5, 0.5, 0.2248], ["Ga", 0.6667, 0.8333, 0.2248], ["Ga", 0.5, 0.0, 0.2248], ["Ga", 0.6667, 0.3333, 0.2248], ["Ga", 0.8333, 0.6667, 0.2248], ["Ga", 0.8333, 0.1667, 0.2248], ["N", 0.1667, 0.6667, 0.2387], ["N", 0.3333, 1.0, 0.2387], ["N", 0.1667, 0.1667, 0.2387], ["N", 0.3333, 0.5, 0.2387], ["N", 0.5, 0.8333, 0.2387], ["N", 0.5, 0.3333, 0.2387], ["N", 0.6667, 0.6667, 0.2387], ["N", 0.8333, 1.0, 0.2387], ["N", 0.6667, 0.1667, 0.2387], ["N", 0.8333, 0.5, 0.2387], ["N", 0.0, 0.8333, 0.2387], ["N", 1.0, 0.3333, 0.2387], ["H", 0.3333, 1.0, 0.2608], ["H", 0.1667, 0.1667, 0.2608], ["H", 0.3333, 0.5, 0.2608], ["H", 0.5, 0.8333, 0.2608], ["H", 0.6667, 0.6667, 0.2608], ["H", 0.6667, 0.1667, 0.2608], ["H", 0.8333, 0.5, 0.2608], ["H", 0.0, 0.8333, 0.2608], ["H", 1.0, 0.3333, 0.2608], ["O", 0.4793, 0.313, 0.8193], ["O", 0.157, 0.2813, 0.7461], ["Al", 0.5918, 0.5089, 0.8196], ["Al", 0.1318, 0.0494, 0.9367], ["Al", 0.285, 0.4616, 0.8382], ["O", 0.9475, 0.3107, 0.72], ["Al", 0.0983, 0.3013, 0.7098], ["O", 0.6927, 0.1724, 0.804], ["N", 0.5503, 0.7587, 0.7418], ["O", 0.0583, 0.8687, 0.9234], ["O", 0.017, 0.3782, 0.9092], ["N", 0.1122, 0.1466, 0.6961], ["Al", 0.8486, 0.2725, 0.8232], ["Al", 0.5442, 0.4093, 0.7094], ["O", 0.2527, 0.6051, 0.7417], ["O", 0.2188, 0.295, 0.8545], ["La", 0.5709, 0.6222, 0.8867], ["O", 0.6024, 0.9147, 0.8885], ["Al", 0.6556, 0.1172, 0.6613], ["O", 0.4167, 0.3032, 0.6864], ["Al", 0.0139, 0.358, 0.9475], ["O", 0.9991, 0.5186, 0.6466], ["O", 0.4299, 0.9389, 0.799], ["O", 0.2538, 0.0292, 0.8449], ["Al", 0.6841, 0.2129, 0.9463], ["O", 0.3249, 0.6327, 0.9604], ["Al", 0.795, 0.9707, 0.6615], ["O", 0.6876, 0.2895, 0.6523], ["O", 0.6029, 0.8691, 0.8244], ["O", 0.6821, 0.9002, 0.9616], ["Al", 0.6132, 0.8362, 0.7057], ["O", 0.2519, 0.4583, 0.6968], ["Al", 0.3607, 0.9956, 0.9457], ["Al", 0.1946, 0.6682, 0.9468], ["N", 0.9698, 0.9952, 0.9578], ["O", 0.4856, 0.0129, 0.646], ["O", 0.5087, 0.544, 0.6461], ["O", 0.2624, 0.4509, 0.8002], ["Al", 0.1539, 0.658, 0.6599], ["O", 0.1862, 0.6703, 0.799], ["O", 0.1653, 0.107, 0.7923], ["Al", 0.3858, 0.5915, 0.7213], ["O", 0.2718, 0.9755, 0.6928], ["O", 0.548, 0.5789, 0.7887], ["O", 0.8103, 0.6617, 0.9594], ["O", 0.6675, 0.8181, 0.6433], ["Al", 0.5734, 0.0166, 0.8218], ["Al", 0.6093, 0.6392, 0.7535], ["O", 0.9345, 0.4566, 0.8199], ["N", 0.3231, 0.4683, 0.9057], ["O", 0.7493, 0.5108, 0.7996], ["O", 0.3059, 0.1264, 0.7442], ["O", 0.3861, 0.9828, 0.9089], ["O", 0.189, 0.8228, 0.6446], ["O", 0.6775, 0.56, 0.6926], ["O", 0.6574, 0.3541, 0.7252], ["O", 0.7696, 0.8407, 0.6908], ["Al", 0.1877, 0.5178, 0.8927], ["O", 0.241, 0.8317, 0.9627], ["O", 0.8001, 0.1199, 0.644], ["O", 0.4734, 0.4861, 0.7345], ["O", 0.2778, 0.111, 0.6442], ["Al", 0.5476, 0.0387, 0.8897], ["O", 0.8433, 0.9103, 0.7963], ["O", 0.4787, 0.6778, 0.6883], ["O", 0.284, 0.0955, 0.9592], ["La", 0.7026, 0.1961, 0.7479], ["Al", 0.1017, 0.5952, 0.8315], ["Al", 0.2934, 0.2963, 0.8883], ["La", 0.0109, 0.8929, 0.6878], ["O", 0.785, 0.6869, 0.7518], ["O", 0.9691, 0.5614, 0.7492], ["Al", 0.8328, 0.0402, 0.9475], ["La", 0.1666, 0.857, 0.8812], ["La", 0.3553, 0.3184, 0.7778], ["O", 0.2381, 0.3481, 0.6461], ["O", 0.8618, 0.093, 0.9103], ["N", 0.2062, 0.5551, 0.8547], ["N", 0.8442, 0.2089, 0.9603], ["O", 0.4505, 0.279, 0.8796], ["O", 0.4668, 0.5321, 0.8438], ["O", 0.8251, 0.6726, 0.6489], ["O", 0.7755, 0.8104, 0.9103], ["O", 0.1842, 0.1417, 0.9056], ["O", 0.2893, 0.6311, 0.646], ["Al", 0.146, 0.1205, 0.735], ["O", 0.9578, 0.2354, 0.8016], ["Al", 0.9072, 0.8545, 0.7687], ["La", 0.2161, 0.92, 0.7939], ["O", 0.1646, 0.3508, 0.9604], ["Al", 0.6362, 0.3511, 0.8885], ["Al", 0.323, 0.9893, 0.6578], ["O", 0.0173, 0.6846, 0.8473], ["Al", 0.3534, 0.5269, 0.6635], ["N", 0.4947, 0.4918, 0.9598], ["Al", 0.843, 0.5588, 0.8342], ["Al", 0.1395, 0.6737, 0.7326], ["Al", 0.6535, 0.4983, 0.9478], ["Al", 0.8669, 0.6051, 0.7714], ["O", 0.5269, 0.0678, 0.962], ["O", 0.6783, 0.3585, 0.9619], ["O", 0.9831, 0.7681, 0.7872], ["O", 0.0045, 0.952, 0.7395], ["Al", 0.2576, 0.2267, 0.6698], ["O", 0.5205, 0.0825, 0.8534], ["O", 0.7296, 0.6654, 0.8383], ["La", 0.4169, 0.7267, 0.7886], ["O", 0.1904, 0.6649, 0.9098], ["La", 0.0336, 0.1125, 0.8287], ["La", 0.0697, 0.4184, 0.7717], ["Al", 0.8582, 0.2398, 0.8936], ["Al", 0.8887, 0.8171, 0.9375], ["Al", 0.6712, 0.6724, 0.6648], ["O", 0.0381, 0.5209, 0.9616], ["O", 0.7252, 0.4303, 0.8575], ["Al", 0.3412, 0.0031, 0.7274], ["O", 0.6591, 0.4907, 0.9107], ["N", 0.6822, 0.2198, 0.9061], ["Al", 0.7733, 0.9436, 0.8887], ["O", 0.8603, 0.2135, 0.8573], ["O", 0.9569, 0.989, 0.6474], ["O", 0.0959, 0.6613, 0.6953], ["O", 0.2253, 0.8444, 0.7448], ["O", 0.8438, 0.933, 0.8561], ["Al", 0.3388, 0.4839, 0.9454], ["La", 0.8368, 0.4781, 0.6863], ["Al", 0.7413, 0.8296, 0.8266], ["O", 0.5121, 0.0437, 0.7318], ["O", 0.6723, 0.0053, 0.6883], ["Al", 0.4226, 0.1797, 0.8462]]}, "structure_after_r2scan": {"lattice_angstrom": [[9.567, 5.524, 0.0], [-9.567, 5.524, 0.0], [0.0, 0.0, 46.205]], "sites_fractional": [["Ga", 0.9949, 0.4949, 0.6075], ["Ga", 0.1635, 0.8275, 0.6042], ["Ga", 0.9925, 0.9955, 0.6081], ["Ga", 0.1724, 0.3319, 0.6082], ["Ga", 0.3277, 0.6607, 0.606], ["Ga", 0.3251, 0.1614, 0.6057], ["Ga", 0.5008, 0.5004, 0.6073], ["Ga", 0.6632, 0.8259, 0.6043], ["Ga", 0.497, 0.9968, 0.6048], ["Ga", 0.6676, 0.3248, 0.6119], ["Ga", 0.8319, 0.665, 0.6092], ["Ga", 0.8319, 0.1596, 0.605], ["N", 0.1619, 0.6603, 0.5921], ["N", 0.3308, 0.997, 0.5922], ["N", 0.1597, 0.1619, 0.5929], ["N", 0.3338, 0.4984, 0.5924], ["N", 0.4943, 0.8288, 0.5932], ["N", 0.5001, 0.3285, 0.5962], ["N", 0.6673, 0.6612, 0.5919], ["N", 0.8299, 0.9944, 0.5913], ["N", 0.665, 0.1641, 0.593], ["N", 0.8269, 0.4937, 0.595], ["N", 0.9982, 0.8312, 0.5938], ["N", 0.0017, 0.3302, 0.5948], ["Ga", 0.166, 0.6654, 0.5505], ["Ga", 0.333, 0.9999, 0.5503], ["Ga", 0.1649, 0.166, 0.5511], ["Ga", 0.3336, 0.4996, 0.5509], ["Ga", 0.4991, 0.8325, 0.5507], ["Ga", 0.5014, 0.3333, 0.5524], ["Ga", 0.6673, 0.6655, 0.5507], ["Ga", 0.8336, 0.9994, 0.5502], ["Ga", 0.6667, 0.1676, 0.551], ["Ga", 0.8316, 0.4991, 0.5523], ["Ga", 0.9986, 0.8331, 0.5514], ["Ga", 0.0013, 0.3336, 0.5517], ["N", 0.0, 0.5, 0.5372], ["N", 0.1667, 0.8333, 0.5372], ["N", 0.0, 0.0, 0.5372], ["N", 0.1667, 0.3333, 0.5372], ["N", 0.3333, 0.6667, 0.5372], ["N", 0.3333, 0.1667, 0.5372], ["N", 0.5, 0.5, 0.5372], ["N", 0.6667, 0.8333, 0.5372], ["N", 0.5, 0.0, 0.5372], ["N", 0.6667, 0.3333, 0.5372], ["N", 0.8333, 0.6667, 0.5372], ["N", 0.8333, 0.1667, 0.5372], ["Ga", 0.0, 0.5, 0.4948], ["Ga", 0.1667, 0.8333, 0.4948], ["Ga", 0.0, 0.0, 0.4948], ["Ga", 0.1667, 0.3333, 0.4948], ["Ga", 0.3333, 0.6667, 0.4948], ["Ga", 0.3333, 0.1667, 0.4948], ["Ga", 0.5, 0.5, 0.4948], ["Ga", 0.6667, 0.8333, 0.4948], ["Ga", 0.5, 0.0, 0.4948], ["Ga", 0.6667, 0.3333, 0.4948], ["Ga", 0.8333, 0.6667, 0.4948], ["Ga", 0.8333, 0.1667, 0.4948], ["N", 0.1667, 0.6667, 0.481], ["N", 0.3333, 1.0, 0.481], ["N", 0.1667, 0.1667, 0.481], ["N", 0.3333, 0.5, 0.481], ["N", 0.5, 0.8333, 0.481], ["N", 0.5, 0.3333, 0.481], ["N", 0.6667, 0.6667, 0.481], ["N", 0.8333, 1.0, 0.481], ["N", 0.6667, 0.1667, 0.481], ["N", 0.8333, 0.5, 0.481], ["N", 0.0, 0.8333, 0.481], ["N", 1.0, 0.3333, 0.481], ["Ga", 0.1667, 0.6667, 0.4386], ["Ga", 0.3333, 1.0, 0.4386], ["Ga", 0.1667, 0.1667, 0.4386], ["Ga", 0.3333, 0.5, 0.4386], ["Ga", 0.5, 0.8333, 0.4386], ["Ga", 0.5, 0.3333, 0.4386], ["Ga", 0.6667, 0.6667, 0.4386], ["Ga", 0.8333, 1.0, 0.4386], ["Ga", 0.6667, 0.1667, 0.4386], ["Ga", 0.8333, 0.5, 0.4386], ["Ga", 0.0, 0.8333, 0.4386], ["Ga", 1.0, 0.3333, 0.4386], ["N", 0.0, 0.5, 0.4248], ["N", 0.1667, 0.8333, 0.4248], ["N", 0.0, 0.0, 0.4248], ["N", 0.1667, 0.3333, 0.4248], ["N", 0.3333, 0.6667, 0.4248], ["N", 0.3333, 0.1667, 0.4248], ["N", 0.5, 0.5, 0.4248], ["N", 0.6667, 0.8333, 0.4248], ["N", 0.5, 0.0, 0.4248], ["N", 0.6667, 0.3333, 0.4248], ["N", 0.8333, 0.6667, 0.4248], ["N", 0.8333, 0.1667, 0.4248], ["Ga", 0.0, 0.5, 0.3824], ["Ga", 0.1667, 0.8333, 0.3824], ["Ga", 0.0, 0.0, 0.3824], ["Ga", 0.1667, 0.3333, 0.3824], ["Ga", 0.3333, 0.6667, 0.3824], ["Ga", 0.3333, 0.1667, 0.3824], ["Ga", 0.5, 0.5, 0.3824], ["Ga", 0.6667, 0.8333, 0.3824], ["Ga", 0.5, 0.0, 0.3824], ["Ga", 0.6667, 0.3333, 0.3824], ["Ga", 0.8333, 0.6667, 0.3824], ["Ga", 0.8333, 0.1667, 0.3824], ["N", 0.1667, 0.6667, 0.3685], ["N", 0.3333, 1.0, 0.3685], ["N", 0.1667, 0.1667, 0.3685], ["N", 0.3333, 0.5, 0.3685], ["N", 0.5, 0.8333, 0.3685], ["N", 0.5, 0.3333, 0.3685], ["N", 0.6667, 0.6667, 0.3685], ["N", 0.8333, 1.0, 0.3685], ["N", 0.6667, 0.1667, 0.3685], ["N", 0.8333, 0.5, 0.3685], ["N", 0.0, 0.8333, 0.3685], ["N", 1.0, 0.3333, 0.3685], ["H", 0.3333, 1.0, 0.3465], ["H", 0.1667, 0.1667, 0.3465], ["H", 0.3333, 0.5, 0.3465], ["H", 0.5, 0.8333, 0.3465], ["H", 0.6667, 0.6667, 0.3465], ["H", 0.6667, 0.1667, 0.3465], ["H", 0.8333, 0.5, 0.3465], ["H", 0.0, 0.8333, 0.3465], ["H", 1.0, 0.3333, 0.3465], ["Ga", 0.0046, 0.5068, 0.0019], ["Ga", 0.1775, 0.8375, 0.0012], ["Ga", 0.9968, 0.0028, 0.9984], ["Ga", 0.169, 0.337, 0.0013], ["Ga", 0.3387, 0.6667, 0.0006], ["Ga", 0.3311, 0.1648, 0.9988], ["Ga", 0.501, 0.5032, 0.9996], ["Ga", 0.6698, 0.8433, 0.9983], ["Ga", 0.5087, 0.0085, 0.0013], ["Ga", 0.6676, 0.3391, 0.0022], ["Ga", 0.8342, 0.6723, 1.0], ["Ga", 0.8372, 0.1761, 0.0013], ["N", 0.1725, 0.6701, 0.0148], ["N", 0.3392, 0.0053, 0.0145], ["N", 0.167, 0.1678, 0.0129], ["N", 0.3354, 0.5012, 0.0151], ["N", 0.5007, 0.8373, 0.0135], ["N", 0.4971, 0.3316, 0.0139], ["N", 0.6694, 0.6746, 0.0136], ["N", 0.8366, 0.0078, 0.0148], ["N", 0.6713, 0.1745, 0.0153], ["N", 0.837, 0.507, 0.014], ["N", 0.0064, 0.8372, 0.0121], ["N", 0.0049, 0.3405, 0.015], ["Ga", 0.1679, 0.6672, 0.0567], ["Ga", 0.3345, 0.0013, 0.0564], ["Ga", 0.1666, 0.1664, 0.0556], ["Ga", 0.3338, 0.5001, 0.0566], ["Ga", 0.5005, 0.8337, 0.0559], ["Ga", 0.4986, 0.3327, 0.056], ["Ga", 0.6667, 0.6682, 0.0557], ["Ga", 0.8336, 0.0006, 0.0562], ["Ga", 0.6674, 0.1675, 0.057], ["Ga", 0.834, 0.5013, 0.0565], ["Ga", 0.0007, 0.8341, 0.0555], ["Ga", 0.0006, 0.3338, 0.0568], ["N", 0.0, 0.5, 0.0701], ["N", 0.1667, 0.8333, 0.0701], ["N", 0.0, 0.0, 0.0701], ["N", 0.1667, 0.3333, 0.0701], ["N", 0.3333, 0.6667, 0.0701], ["N", 0.3333, 0.1667, 0.0701], ["N", 0.5, 0.5, 0.0701], ["N", 0.6667, 0.8333, 0.0701], ["N", 0.5, 0.0, 0.0701], ["N", 0.6667, 0.3333, 0.0701], ["N", 0.8333, 0.6667, 0.0701], ["N", 0.8333, 0.1667, 0.0701], ["Ga", 0.0, 0.5, 0.1124], ["Ga", 0.1667, 0.8333, 0.1124], ["Ga", 0.0, 0.0, 0.1124], ["Ga", 0.1667, 0.3333, 0.1124], ["Ga", 0.3333, 0.6667, 0.1124], ["Ga", 0.3333, 0.1667, 0.1124], ["Ga", 0.5, 0.5, 0.1124], ["Ga", 0.6667, 0.8333, 0.1124], ["Ga", 0.5, 0.0, 0.1124], ["Ga", 0.6667, 0.3333, 0.1124], ["Ga", 0.8333, 0.6667, 0.1124], ["Ga", 0.8333, 0.1667, 0.1124], ["N", 0.1667, 0.6667, 0.1263], ["N", 0.3333, 1.0, 0.1263], ["N", 0.1667, 0.1667, 0.1263], ["N", 0.3333, 0.5, 0.1263], ["N", 0.5, 0.8333, 0.1263], ["N", 0.5, 0.3333, 0.1263], ["N", 0.6667, 0.6667, 0.1263], ["N", 0.8333, 1.0, 0.1263], ["N", 0.6667, 0.1667, 0.1263], ["N", 0.8333, 0.5, 0.1263], ["N", 0.0, 0.8333, 0.1263], ["N", 1.0, 0.3333, 0.1263], ["Ga", 0.1667, 0.6667, 0.1686], ["Ga", 0.3333, 1.0, 0.1686], ["Ga", 0.1667, 0.1667, 0.1686], ["Ga", 0.3333, 0.5, 0.1686], ["Ga", 0.5, 0.8333, 0.1686], ["Ga", 0.5, 0.3333, 0.1686], ["Ga", 0.6667, 0.6667, 0.1686], ["Ga", 0.8333, 1.0, 0.1686], ["Ga", 0.6667, 0.1667, 0.1686], ["Ga", 0.8333, 0.5, 0.1686], ["Ga", 0.0, 0.8333, 0.1686], ["Ga", 1.0, 0.3333, 0.1686], ["N", 0.0, 0.5, 0.1825], ["N", 0.1667, 0.8333, 0.1825], ["N", 0.0, 0.0, 0.1825], ["N", 0.1667, 0.3333, 0.1825], ["N", 0.3333, 0.6667, 0.1825], ["N", 0.3333, 0.1667, 0.1825], ["N", 0.5, 0.5, 0.1825], ["N", 0.6667, 0.8333, 0.1825], ["N", 0.5, 0.0, 0.1825], ["N", 0.6667, 0.3333, 0.1825], ["N", 0.8333, 0.6667, 0.1825], ["N", 0.8333, 0.1667, 0.1825], ["Ga", 0.0, 0.5, 0.2248], ["Ga", 0.1667, 0.8333, 0.2248], ["Ga", 0.0, 0.0, 0.2248], ["Ga", 0.1667, 0.3333, 0.2248], ["Ga", 0.3333, 0.6667, 0.2248], ["Ga", 0.3333, 0.1667, 0.2248], ["Ga", 0.5, 0.5, 0.2248], ["Ga", 0.6667, 0.8333, 0.2248], ["Ga", 0.5, 0.0, 0.2248], ["Ga", 0.6667, 0.3333, 0.2248], ["Ga", 0.8333, 0.6667, 0.2248], ["Ga", 0.8333, 0.1667, 0.2248], ["N", 0.1667, 0.6667, 0.2387], ["N", 0.3333, 1.0, 0.2387], ["N", 0.1667, 0.1667, 0.2387], ["N", 0.3333, 0.5, 0.2387], ["N", 0.5, 0.8333, 0.2387], ["N", 0.5, 0.3333, 0.2387], ["N", 0.6667, 0.6667, 0.2387], ["N", 0.8333, 1.0, 0.2387], ["N", 0.6667, 0.1667, 0.2387], ["N", 0.8333, 0.5, 0.2387], ["N", 0.0, 0.8333, 0.2387], ["N", 1.0, 0.3333, 0.2387], ["H", 0.3333, 1.0, 0.2608], ["H", 0.1667, 0.1667, 0.2608], ["H", 0.3333, 0.5, 0.2608], ["H", 0.5, 0.8333, 0.2608], ["H", 0.6667, 0.6667, 0.2608], ["H", 0.6667, 0.1667, 0.2608], ["H", 0.8333, 0.5, 0.2608], ["H", 0.0, 0.8333, 0.2608], ["H", 1.0, 0.3333, 0.2608], ["O", 0.4791, 0.3109, 0.8192], ["O", 0.1518, 0.2809, 0.7459], ["Al", 0.5922, 0.5082, 0.8194], ["Al", 0.1319, 0.0506, 0.9367], ["Al", 0.2872, 0.4608, 0.8384], ["O", 0.9433, 0.3121, 0.7183], ["Al", 0.0949, 0.3012, 0.7095], ["O", 0.6911, 0.1705, 0.8043], ["N", 0.5484, 0.7556, 0.7415], ["O", 0.0602, 0.8699, 0.9237], ["O", 0.0151, 0.3785, 0.9091], ["N", 0.1097, 0.1463, 0.696], ["Al", 0.8471, 0.2724, 0.8233], ["Al", 0.5445, 0.4075, 0.7092], ["O", 0.2523, 0.6064, 0.7412], ["O", 0.2218, 0.2941, 0.8543], ["La", 0.5644, 0.6317, 0.8868], ["O", 0.6035, 0.9138, 0.8881], ["Al", 0.6546, 0.1165, 0.6617], ["O", 0.416, 0.3056, 0.6858], ["Al", 0.013, 0.357, 0.9472], ["O", 0.0006, 0.519, 0.6467], ["O", 0.4319, 0.9397, 0.7986], ["O", 0.2539, 0.0277, 0.8451], ["Al", 0.6831, 0.2129, 0.946], ["O", 0.3249, 0.6316, 0.9603], ["Al", 0.7936, 0.9697, 0.6617], ["O", 0.6897, 0.2897, 0.6522], ["O", 0.6028, 0.8674, 0.8245], ["O", 0.6798, 0.8988, 0.9613], ["Al", 0.6119, 0.8347, 0.7059], ["O", 0.2504, 0.4578, 0.6966], ["Al", 0.3603, 0.9946, 0.9455], ["Al", 0.1953, 0.6678, 0.9467], ["N", 0.9688, 0.9952, 0.9576], ["O", 0.4848, 0.0146, 0.646], ["O", 0.5091, 0.5441, 0.6457], ["O", 0.2624, 0.4489, 0.8004], ["Al", 0.1547, 0.6579, 0.6603], ["O", 0.1845, 0.6675, 0.7986], ["O", 0.1607, 0.1023, 0.7912], ["Al", 0.3854, 0.5905, 0.7213], ["O", 0.2706, 0.9749, 0.693], ["O", 0.5474, 0.5771, 0.7886], ["O", 0.8092, 0.6615, 0.9591], ["O", 0.6678, 0.8176, 0.6431], ["Al", 0.5731, 0.0145, 0.8221], ["Al", 0.608, 0.6374, 0.7534], ["O", 0.936, 0.4564, 0.8194], ["N", 0.3218, 0.4675, 0.9057], ["O", 0.7489, 0.509, 0.7995], ["O", 0.3059, 0.1304, 0.7431], ["O", 0.3873, 0.9812, 0.909], ["O", 0.1904, 0.8223, 0.6445], ["O", 0.6791, 0.5564, 0.6921], ["O", 0.6564, 0.3502, 0.7249], ["O", 0.7679, 0.8391, 0.6906], ["Al", 0.1859, 0.5158, 0.8925], ["O", 0.2416, 0.831, 0.9627], ["O", 0.7958, 0.1164, 0.6436], ["O", 0.4734, 0.4841, 0.7343], ["O", 0.2759, 0.1096, 0.6443], ["Al", 0.548, 0.0379, 0.8896], ["O", 0.8404, 0.9098, 0.7957], ["O", 0.48, 0.675, 0.6881], ["O", 0.2839, 0.0946, 0.9592], ["La", 0.6996, 0.1892, 0.7486], ["Al", 0.1025, 0.5931, 0.8314], ["Al", 0.2956, 0.2968, 0.8884], ["La", 0.0095, 0.8926, 0.6879], ["O", 0.7841, 0.6862, 0.7515], ["O", 0.9683, 0.5634, 0.7483], ["Al", 0.8306, 0.0384, 0.9471], ["La", 0.1665, 0.8545, 0.881], ["La", 0.3537, 0.3167, 0.7778], ["O", 0.2376, 0.3475, 0.6459], ["O", 0.8617, 0.0945, 0.9101], ["N", 0.2076, 0.5538, 0.8546], ["N", 0.843, 0.2081, 0.9601], ["O", 0.4516, 0.277, 0.8796], ["O", 0.4693, 0.5324, 0.8441], ["O", 0.8263, 0.6761, 0.6485], ["O", 0.7786, 0.8147, 0.9103], ["O", 0.1848, 0.1446, 0.906], ["O", 0.2898, 0.6307, 0.6461], ["Al", 0.143, 0.1208, 0.7352], ["O", 0.9547, 0.2344, 0.8012], ["Al", 0.9069, 0.8545, 0.7685], ["La", 0.2128, 0.9154, 0.7951], ["O", 0.1634, 0.3501, 0.9604], ["Al", 0.638, 0.354, 0.8883], ["Al", 0.3218, 0.989, 0.6581], ["O", 0.0208, 0.6863, 0.8465], ["Al", 0.3539, 0.5256, 0.6637], ["N", 0.493, 0.4887, 0.9597], ["Al", 0.8437, 0.56, 0.8341], ["Al", 0.1406, 0.6763, 0.7327], ["Al", 0.6527, 0.4985, 0.9471], ["Al", 0.865, 0.604, 0.7712], ["O", 0.5265, 0.0682, 0.962], ["O", 0.6782, 0.3593, 0.9615], ["O", 0.9805, 0.7663, 0.787], ["O", 0.0013, 0.9511, 0.7388], ["Al", 0.2554, 0.226, 0.67], ["O", 0.5196, 0.0798, 0.8534], ["O", 0.733, 0.6644, 0.8377], ["La", 0.4165, 0.7258, 0.7883], ["O", 0.1905, 0.6634, 0.9098], ["La", 0.0336, 0.1144, 0.8282], ["La", 0.0701, 0.4211, 0.7721], ["Al", 0.8574, 0.2406, 0.8933], ["Al", 0.8898, 0.8169, 0.9373], ["Al", 0.6714, 0.6712, 0.665], ["O", 0.0386, 0.5204, 0.9615], ["O", 0.7327, 0.4277, 0.8575], ["Al", 0.3395, 0.0043, 0.7277], ["O", 0.6582, 0.4947, 0.9099], ["N", 0.6818, 0.2199, 0.9058], ["Al", 0.7764, 0.9464, 0.8881], ["O", 0.8595, 0.2111, 0.8571], ["O", 0.9558, 0.9898, 0.6471], ["O", 0.0976, 0.6637, 0.6954], ["O", 0.2238, 0.8465, 0.7452], ["O", 0.8448, 0.9322, 0.8556], ["Al", 0.3379, 0.4819, 0.9452], ["La", 0.8408, 0.4743, 0.6882], ["Al", 0.7419, 0.8281, 0.8263], ["O", 0.5097, 0.0409, 0.731], ["O", 0.6708, 0.0031, 0.688], ["Al", 0.4233, 0.1785, 0.8464]]}, "definitions": "The barrier for holes is the channel's valence edge less the insulator's, and that for electrons is the insulator's conduction edge less the channel's. By our own rule, the glass's valence edge passes over one filled level for every 20 anions, which in oxides usually puts it 0.2 to 0.7 eV under the highest, and with nitrogen can put it further. Its conduction edge passes over up to as many empty levels that are spread over fewer than ten atoms.", "run_times": ["r²SCAN and HSE06 on the channel's crystal (4 atoms): 11 s on 16 vCPUs (Intel Xeon).", "melt, quench and vibrations of the glass with PET-MAD, 6 runs (119 atoms): 2,115 to 2,986 s each on 4 vCPUs (AMD EPYC).", "r²SCAN relaxation of the glass in the DFT code, 6 runs (119 atoms): 198 to 490 s each on 16 vCPUs (AMD EPYC, Intel Xeon).", "levels of the glass in the DFT code, once with HSE06 and twice with dielectric-dependent PBE0, 6 runs (119 atoms): 225 to 954 s each on 16 vCPUs (AMD EPYC, Intel Xeon).", "melt and quench of the insulator on the channel with PET-MAD, 10 runs (298 atoms): 746 to 1,863 s each on 16 vCPUs (AMD EPYC, Intel Xeon).", "r²SCAN relaxation of the stack in the DFT code, 10 runs (388 atoms): 363 to 1,277 s each on 16 vCPUs (AMD EPYC, Intel Xeon)."]}